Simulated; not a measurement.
{"formula": "Au2InSbSe4", "space_group": "P1", "property": "refractive index and optical absorption", "method": {"name": "r²SCAN+rVV10 by independent particles, moved to HSE06's gap, without excitons, local fields, phonons or spin–orbit coupling", "program": "dft", "known_error": "In our tests on 54 crystals with direct gaps over 1.2 eV, it missed the refractive index measured below the gap by 3% on average, while Abbe numbers were about a quarter too high, and absorption near the edge was often only half the measured."}, "notes": ["Local fields, which are strong in a molecule or a molecular ion, would lower the index most along its bonds, and can halve the birefringence. If p, d or f levels of Au and Sb form a band edge, spin–orbit coupling mixes them, which can brighten a weak or forbidden transition, though not one that parity forbids, and can shrink the spread between polarisations.", "The onsets share the error of HSE06's gap. In our tests on 150 semiconductors to which it gave 1 to 4 eV, HSE06 missed the measured gap by 0.3 eV on average, and was up to about 1 eV too narrow in ionic ones.", "The remaining notes are on the crystal's structure and ground state.", "Without spin–orbit coupling, a narrow gap in r²SCAN+rVV10 of a compound of Sb, Te, Hg or Tl can be too wide as well as too narrow."], "caution": "Some of these results are doubtful; see the notes after them.", "structure": {"cell": {"a": 5.567, "b": 6.774, "c": 6.872, "alpha": 109.42, "beta": 88.88, "gamma": 111.81}, "sites": [["Au", "1a", 0, 0, 0], ["Au", "1a", 0.0293, 0.4989, 0.5453], ["In", "1a", 0.7557, 0.4682, 0.0128], ["Sb", "1a", 0.5491, 0.9504, 0.2831], ["Se", "1a", 0.0586, 0.7584, 0.3662], ["Se", "1a", 0.4037, 0.2603, 0.2258], ["Se", "1a", 0.5537, 0.7077, 0.8815], ["Se", "1a", 0.9128, 0.2233, 0.7209]], "relaxed_in": "r²SCAN+rVV10", "starting_structure": "a calculated one from the Alexandria database"}, "values": {"refractive_index_at_long_wavelengths": 3.05, "electronic_permittivity": 9.31, "refractive_index_at_589_nm": 3.85, "refractive_index_at_589_nm_by_polarisation": {"at 24° from b": 3.53, "at 43° from c": 3.97, "at 47° from c": 4.04}, "birefringence_at_long_wavelengths": 0.256, "birefringence_at_589_nm": 0.507, "abbe_number": null, "onset_of_direct_absorption_at_1_per_μm_eV": 1.84, "onset_above_band_gap_eV": 0.58, "onset_of_direct_absorption_at_10_per_μm_eV": 2.17, "direct_absorption_at_589_nm_per_μm": 7.6, "efficiency_of_an_ideal_solar_cell_0.5_μm_thick_by_direct_absorption_percent": 17.0}, "ground_state": {"method": "r²SCAN+rVV10", "program": "dft", "energy_above_hull_meV_per_atom": 125, "magnetic_order": "none"}, "notes_on_the_results": {"notes": ["Every transition is moved up by 0.40 eV, which makes the least direct gap 1.68 eV, as in HSE06. The band gap in HSE06 is 1.26 eV, and without phonons nothing is absorbed between the two.", "The transition across r²SCAN+rVV10's least direct gap, at Γ, is weak: its Kane energy 2|p|²/m is 0.33 eV, as a mean over polarisations. The first transition at that point whose mean Kane energy is 1 eV or more lies 1.26 eV higher.", "Some polarisation reaches 1 per μm at 1.74 eV, and at 1.97 eV all of them do, a spread of 0.23 eV. The first polarisation lies at 43° from c and the last at 38° from b, 74° apart.", "Up to 9 eV, the mean ε₂, smoothed by 0.1 eV, has a peak of 13 at 3.7 eV.", "Light of 589 nm lies above the direct gap, so the index there is the real part of a complex one, which we haven't tested and which can change fast with the wavelength. The mean index rises by 0.2533 from 656 to 486 nm, for an Abbe number of 11.2, which doesn't count, since the crystal absorbs at or near those wavelengths.", "Sunlight (AM1.5G) offers 37.1 mA/cm² above the band gap of 1.26 eV, of which a film 500 nm thick on a mirror, with no reflection at its front, absorbs 19.5 by direct transitions. With only the radiative loss of a perfect absorber with that gap, a film's efficiency would be 17.0%. With so indirect a gap a real film also absorbs with a phonon's help, as silicon does, and could be far more efficient.", "Spin–orbit coupling, which is left out, narrows the least direct gap by 0.06 eV, and may move the onsets by as much."]}, "run_times": {"this_property": ["HSE06 single point with band energies (8 atoms, 72 k-points, bands at 7 k-points): 34 s on 16 vCPUs (AMD EPYC).", "r²SCAN+rVV10 single point with independent-particle optics (8 atoms, 160 k-points, 106 bands, k·p interpolation between the k-points): 35 s on 16 vCPUs (AMD EPYC).", "r²SCAN+rVV10 single point with independent-particle optics (8 atoms, 160 k-points, 1 k-point for the optics, 13 empty bands): 27 s on 16 vCPUs (AMD EPYC).", "Together these used 26 vCPU-minutes."]}}